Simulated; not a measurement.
{"formula": "Sc5Sb3S", "space_group": "P6_3/mcm", "property": "pair of antisites", "of": {"defect": "Sb and Sc on each other's sites", "charge": 0}, "method": {"name": "r²SCAN supercell, relaxed in a fixed cell", "program": "dft", "known_error": "It wasn't checked against measurement; in our tests larger cells changed it by up to 0.52 eV, and may change it by more where the two atoms aren't neighbours or leave their sites."}, "notes": ["Two nearby atoms of unlike elements, from among Sb and Sc, were exchanged in an antiferromagnetic supercell of 54 atoms that repeats every 10.5 Å, and all atoms were relaxed in the fixed cell.", "An element's sites are numbered in the order in which the structure lists them.", "The values leave out spin–orbit coupling."], "caution": "The crystal's structure or ground state is in some doubt; see the notes after the results.", "structure": {"cell": {"a": 8.469, "c": 6.169}, "sites": [["Sc", "4d", "1/3", "2/3", 0], ["Sc", "6g", 0.2489, 0, 0.25], ["Sb", "6g", 0.6017, 0, 0.25], ["S", "2b", 0, 0, 0]], "relaxed_in": "r²SCAN", "starting_structure": "a calculated one from the Open Quantum Materials Database"}, "values": {"energy_to_exchange_two_nearby_atoms_eV": 4.61}, "ground_state": {"method": "r²SCAN", "program": "dft", "energy_above_hull_meV_per_atom": 4, "magnetic_order": "antiferromagnetic"}, "notes_on_the_results": {"notes": ["The cheapest pair is Sb–Sc1 (3.02 Å), whose exchange takes 4.61 eV.", "The mean distance to the atoms that were nearest to each site goes from 2.99 to 2.98 Å with Sc on Sb's site (1 Sb and 6 Sc, which end at 2.76 to 3.11 Å) and from 3.03 to 3.12 Å with Sb on Sc1's site (3 Sc and 5 Sb, which end at 2.76 to 3.62 Å). Those atoms are each site's nearest before the swap, and needn't be so afterwards. The distances that shorten by 0.4 Å or more, to under 3.6 Å, are 3 Sb–Sc from 3.57 to 3.13 Å.", "It has a net moment of 1.28 μB.", "A learned potential (PET-OMat) gave DFT its first guesses, and found no other low minimum by pushing the atoms around this pair, leaving aside any in which it goes back. Also relaxed: Sb–Sc2 (2.95 Å), 0.68 eV higher; Sb–Sc2 (3.33 Å), 1.10 eV higher; Sb–Sc2 (2.99 Å), 1.16 eV higher. That comparison is only on the relaxation's coarser k-points.", "The remaining notes are on the crystal's structure and ground state.", "DFT often gives a metal weak moments that the real one lacks, so this one's may not be real."]}, "run_times": {"this_property": ["The learned potential PET-OMat, relaxations of a supercell with an antisite pair (54 atoms, 4 defect positions): 33 s on 16 vCPUs (AMD EPYC).", "r²SCAN relaxation in a fixed cell, 5 runs (54 atoms, 3×3×3 k-mesh, spin-polarised): from 3.1 min (4 steps) to 9.6 min (7 steps) on 16 vCPUs (AMD EPYC), summing to 31 min.", "r²SCAN single point, 10 runs (spin-polarised): from 45 s (18 atoms, 384 k-points) to 14 min (54 atoms, 128 k-points) on 16 vCPUs (AMD EPYC), summing to 52 min.", "r²SCAN single point (18 atoms, 81 k-points, spin-polarised): 58 s on 4 vCPUs (AMD EPYC).", "Together these used 22 vCPU-hours.", "Its runs, timed or not, include those on the perfect crystal."]}}